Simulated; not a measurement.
{"formula": "Fe2AlGe", "space_group": "Fm-3m", "property": "phonon-limited electrical resistivity", "method": {"name": "An attempt at harmonic phonons and their coupling to the electrons by linear response in r²SCAN, without spin–orbit coupling, and then at the Boltzmann equation, whose result our own script scales to the converged plasma energy", "program": "dft", "known_error": "In our tests it gave 0.35 to 1.6 times the measured resistivities of 37 compounds, and typically 0.85 times."}, "notes": ["Spin fluctuations are left out, and if they are strong here they would add to the resistivity.", "The remaining notes are on the crystal's structure and ground state.", "r²SCAN puts the magnetic metals Cr, Fe and Co too low in energy beside many of their compounds, so one that has been made can seem unstable, most of all where that element is among its competing phases.", "r²SCAN can give a metal moments that are too large, or that the real one lacks, and can choose the wrong order."], "caution": "Some of these results are doubtful; see the notes after them.", "values": {"resistivity_300K_microohm_cm": null}, "structure": {"cell": {"a": 5.722}, "sites": [["Fe", "8c", 0.25, 0.25, 0.25], ["Al", "4a", 0, 0, 0], ["Ge", "4b", 0.5, 0.5, 0.5]], "relaxed_in": "r²SCAN", "starting_structure": "a calculated one from the Materials Project"}, "ground_state": {"method": "r²SCAN", "program": "dft", "energy_above_hull_meV_per_atom": 198, "magnetic_order": "antiferromagnetic"}, "notes_on_the_results": {"notes": ["No value is given. The ground state has moments, which a run in PBEsol didn't keep, and this calculation is of the crystal without them.", "The run's numbers follow all the same. They may be far off.", "The DFT code relaxed the crystal again in r²SCAN, where its volume is 3.2% smaller. Linear response gave its harmonic phonons and their coupling to the electrons, on a mesh that stands for a supercell 12 Å wide. The electrons' smearing of 0.4 eV, with which the phonons were calculated, can hide a weak charge-density wave. For the sums over the Fermi surface, the phonons and their coupling were interpolated onto a much denser mesh.", "By the Boltzmann equation, phonons give a perfect crystal 12.4 μΩ cm at 300 K.", "Carriers, in r²SCAN: a plasma energy of 4.88 eV, 0.96 states per eV per atom at the Fermi level, and a root mean square speed of 0.33 × 10⁶ m/s. The density of states is averaged over much less than 0.1 eV, and a mean over that range differs from it.", "Scattering: λ = 0.24, and λ_tr = 0.29 with each collision counted by how much it turns the current. Half of λ_tr comes from phonons under 24.6 meV. The lifetime, by Drude's formula, is 16.6 fs.", "In μΩ cm, the resistivity is 1207 λ_tr over the square of the plasma energy in eV, times 0.91 for how fully 300 K excites the phonons, and times 0.93 for the rest: the current favours the states that scatter least, and the bands change within kT of the Fermi level. With only the temperature and the phonons' excitation changed, as in Ziman's formula, it rises by 0.391% per K at 300 K, and falls to 1.19 μΩ cm at 77 K, where that formula errs high. Half of the resistivity at 77 K comes from phonons under 22.4 meV.", "The mean free path, weighted by the current, is 8.76 nm. A square wire 8 nm wide along an edge of the cubic cell would have 21.1 μΩ cm, if its walls scatter every electron diffusely. Wires in other directions may differ: in our two tests on cubic metals, they gave up to 7% more in NiAl, and about twice as much in ReO₃.", "By Drude's formula, the resistivity is scaled from the plasma energy on the Fermi surface's mesh to the converged one. The mean free path isn't scaled, and its change with the mesh isn't given. With an eighth of the points on the mesh for the Fermi surface, the resistivity comes out within 1%, and the wire's differs by 1%. The density of states on the mesh for the Fermi surface is 6% below the converged one, so λ is probably about as much too low. The figure that is given for the states at the Fermi level is the converged one, and not the mesh's. The phonons' own mesh wasn't refined. The phonons were calculated directly at none of the wavevectors that would double the primitive cell, so an instability there could be missed."]}, "run_times": {"this_property": ["r²SCAN single point (4 atoms, 6×6×6 k-mesh): 3 s on 4 vCPUs (AMD EPYC).", "r²SCAN relaxation, 2 runs (4 atoms): 4 s (9×9×9 k-mesh, 6 steps) and 6 s (17×17×17 k-mesh, 3 steps) on 4 vCPUs (AMD EPYC).", "r²SCAN DFPT electron–phonon coupling with its ground state, Boltzmann resistivity and Eliashberg equations (4 atoms, 9×9×9 k-mesh, 3×3×3 q-mesh, 24×24×24 fine k- and q-mesh): 9.5 min on 16 vCPUs (Intel Xeon).", "Together these used 2.5 vCPU-hours."]}}